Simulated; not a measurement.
{"formula": "Ba3Al3P5", "space_group": "R-3c", "property": "surface energy and band edges", "of": {"face": "(1 0 -1 1)", "termination": "Al, with Al at 0.16 Å and P at 0.25 Å beneath it as cut"}, "method": {"name": "r²SCAN+rVV10 on a slab, with HSE06 for the band edges that are marked so", "program": "dft", "known_error": "In our tests on ten faces, ionisation energies were on average 0.4 eV off in HSE06 and 0.8 in r²SCAN, and up to 1.1 and 1.7 too low (MgO), and seven faces' affinities 0.3 and 0.4 eV off on average, and up to 0.9 and 1.2; the surface energy is untested."}, "notes": ["The band edges are the crystal's own, and leave out the face's states in the gap.", "The cut parts a slightly buckled plane of atoms, and a face that ends in the whole plane can have very different values.", "The cut breaks 9.1 Al–P (2.35 to 2.46 Å) and 6.5 Ba–P (3.18 to 3.76 Å) bonds per nm², for the two new faces together.", "The slab is bare and stoichiometric. A learned potential (PET-OMat) chose its cut and starting positions, from which r²SCAN+rVV10 relaxed it, with its middle held. A reconstruction may have been missed.", "The remaining notes are on the crystal's structure and ground state.", "The gap in r²SCAN+rVV10 is typically 20 to 30% too narrow, by our tests."], "caution": "Some of these results are doubtful; see the notes after them.", "structure": {"cell": {"a": 14.593, "c": 29.032}, "sites": [["Ba", "6a", 0, 0, 0.25], ["Ba", "12c", 0, 0, 0.1006], ["Ba", "36f", 0.0231, 0.473, 0.3262], ["Al", "18e", 0.2704, 0, 0.25], ["Al", "36f", 0.0311, 0.4763, 0.0485], ["P", "18e", 0.6347, 0, 0.25], ["P", "36f", 0.0416, 0.2269, 0.9303], ["P", "36f", 0.0634, 0.2018, 0.3116]], "relaxed_in": "r²SCAN+rVV10", "starting_structure": "a measured one from the Crystallography Open Database", "slab": {"atoms": 132, "thickness_A": 23.2, "surface_cell": {"a": 12.83, "b": 12.83, "gamma": 110.7}}}, "values": {"surface_energy_J_per_m2": 1.07, "ionisation_energy_eV": 4.79, "electron_affinity_eV": 3.07, "ionisation_energy_hse06_eV": 5.01, "electron_affinity_hse06_eV": 2.89, "gap_at_face_eV": 1.28, "filled_surface_states_above_valence_top_eV": 0.22, "empty_surface_states_below_conduction_bottom_eV": 0.23, "tensile_surface_stress_averaged_over_directions_N_per_m": 0.3, "outer_atoms_move_out_from_slab_middle_A": {"Al": -0.73}}, "ground_state": {"method": "r²SCAN+rVV10", "program": "dft", "energy_above_hull_meV_per_atom": 0, "magnetic_order": "none"}, "notes_on_the_results": {"notes": ["Relaxing forms new Al–P bonds of 2.36 Å in place of severed ones.", "It moves P atoms by up to 2.2 Å, so the values are of a face that has rearranged, and may no longer end as it was cut.", "Another cut of this face, which the learned potential puts about as low or lower, wasn't calculated to the end or failed a check."]}, "run_times": {"this_property": ["The learned potential PET-OMat, first guess at the structure, which DFT may not use (66 atoms): 9 s on 4 vCPUs (Intel Xeon).", "The learned potential PET-OMat, screening and relaxations of candidate slabs, 5 runs: from 8 s (at most 128 atoms) to 19 min (at most 200 atoms, 11 faces) on 16 vCPUs, summing to 24 min.", "r²SCAN+rVV10 relaxation in a fixed cell, 8 runs (4 k-points, cell with vacuum): from 35 s (66 atoms, 6 steps) to 5.0 min (198 atoms, 4 steps) on 16 vCPUs, summing to 16 min.", "r²SCAN+rVV10 single point, 20 runs: from 9 s (66 atoms, 1 k-point, cell with vacuum) to 6.4 min (132 atoms, 25 k-points, cell with vacuum) on 16 vCPUs, summing to 28 min.", "r²SCAN+rVV10 single point with band energies, 5 runs: from 10 s (66 atoms, 9 k-points, bands at 1 k-point) to 7.4 min (132 atoms, 4 k-points, bands at 14 k-points, cell with vacuum) on 16 vCPUs, summing to 20 min.", "HSE06 single point with band energies (66 atoms, 4 k-points, bands at 1 k-point): 39 s on 32 vCPUs (Intel Xeon).", "HSE06 single point, 4 runs (1 k-point, cell with vacuum): from 31 s (66 atoms) to 1.9 min (132 atoms) on 16 vCPUs (AMD EPYC), summing to 5.0 min.", "Together these used 25 vCPU-hours.", "These runs were for 6 cuts of its faces together."]}}